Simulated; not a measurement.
{"formula": "BaO2", "space_group": "I4/mmm", "property": "point defect", "of": {"defect": "C on O's site"}, "method": {"name": "r²SCAN supercell at one k-point, searched from several starting structures in PBEsol, relaxed in VASP, given its energies by single points in our DFT code, corrected for its size, and set against HSE06's band edges", "program": "VASP 6.6.1 for the supercells' structures, with our DFT code for their energies, our DFT code for the band edges and the permittivity, and pydefect 0.10.1 for the correction", "known_error": "Twenty-four acceptors' levels were 0.26 eV from measured ones on average, and mostly too deep; formation energies were 0.5 eV off for Schottky and Frenkel pairs, nearly all in halides, and a like calculation of neutral oxygen vacancies was 0.8 eV off. All those tests but the oxygen vacancies' had VASP's energies for the supercells, and not our DFT code's. The cells weren't relaxed again in our DFT code, which would usually change the energies only slightly."}, "notes": ["Charges from +4 to −2 were calculated, in a supercell of 48 atoms whose images lie 10.3 Å apart. There, at one mean-value k-point, away from Γ, VASP relaxed 21 defect structures with PBEsol, and then, with r²SCAN, the best at each charge that the defect held. A relaxation stops, often at its first step in the second functional, once it is predicted to gain under 4 meV more in the first or 8 meV in the second, and that gain is counted. One that runs out of steps may have up to 50 meV left. The size correction (after Kumagai and Oba) uses a static permittivity of 13.0 to 14.5 by axis.", "The remaining notes are on the crystal's structure and ground state.", "The gap in r²SCAN is typically 20 to 30% too narrow, by our tests."], "caution": "Some of these results are doubtful; see the notes after them.", "values": {"host_band_gap_eV": 3.82, "stable_charges": [1, 0, -1], "transition_levels": [{"charges": "+1/0", "above_valence_band_eV": 1.09, "below_conduction_band_eV": 2.73}, {"charges": "0/-1", "above_valence_band_eV": 3.74, "below_conduction_band_eV": 0.08}], "formation_energy_with_fermi_level_at_valence_band_top_eV": {"+4": null, "+2": 4.56, "+1": 3.94, "0": 5.03, "-1": 8.77, "-2": 13.01}, "formation_energy_with_fermi_level_in_mid_gap_eV": 5.03, "growth_for_these_energies": {"chemical_potentials_from_elements_at_0_K_eV": {"C": -5.25, "O": -0.74}, "in_equilibrium_with": ["solid BaO from the Materials Project", "solid BaCO₃ from the Materials Project"]}, "unpaired_electrons": {"+1": 1, "0": 0, "-1": 1}}, "structure": {"cell": {"a": 3.81, "c": 6.858}, "sites": [["Ba", "2a", 0, 0, 0], ["O", "4e", 0, 0, 0.3921]], "relaxed_in": "r²SCAN", "starting_structure": "a measured one from the Crystallography Open Database"}, "ground_state": {"method": "r²SCAN", "program": "our DFT code", "energy_above_hull_meV_per_atom": 0, "magnetic_order": "none"}, "notes_on_the_results": {"notes": ["Aligned by the mean electrostatic potential, HSE06's valence-band top lies 0.83 eV below r²SCAN's, and its conduction-band bottom 0.38 eV above r²SCAN's, whose gap is 2.61 eV with the supercell's settings. Unless it is said below, a deep level stays put while those edges move, so its depth changes by that edge's shift.", "The formation energies and levels are from single points in our DFT code with r²SCAN, at the same k-point, on the structures that VASP relaxed: the perfect cell's and the defect's at charges of +4, +2, +1, 0, −1 and −2. The elements' energies are our DFT code's too, as the chemical potentials are. The structures, the spins, the orbitals that decide which states count and the relaxation that follows a capture are VASP's. So are r²SCAN's own gap and band edges above, and the energy by which the perfect crystal traps a carrier, which therefore compares only roughly with the energies here. Any other structure's energy is VASP's, plus the two codes' difference at the nearest of those charges.", "At a charge of −1, with one unpaired electron and 42% of the atoms' spin on one C, it has 2 O at 1.35 to 1.41 Å, where O had 1 O at 1.48 Å, and one O atom has moved 2.2 Å towards the defect's site. At a charge of 0, it has 2 O at 1.29 to 1.33 Å, where O had 1 O at 1.48 Å, and one O atom has moved 2.4 Å towards the defect's site. At a charge of +1, with one unpaired electron and 79% of the atoms' spin on one C and two O, it has 2 O at 1.25 Å, where O had 1 O at 1.48 Å, and one O atom has moved 2.3 Å towards the defect's site.", "By these energies the crystal can't form from O₂ at 1000 K and 1 bar (−1.10 eV for O), so the growth that needs the least of that gas is taken, whether or not it is the best.", "Where this defect's charge is +4, +2 or +1, an atom has left its site, or a carrier lies some way off, so the defect has no clear centre. The size correction's point charge is then put at whichever of several places, among the defect's parts, makes the correction largest. One point charge describes so extended a defect only roughly, so those energies and their levels are less sure.", "At a charge of +4, +2 and −2, where it isn't stable, the last carriers may be the band's own, which only so small a cell holds near the defect. The size correction reaches 1.5 eV, so the energy at a charge of +4 is less sure. The level (0/−1) lies inside r²SCAN's own conduction band, and would leave the gap if it moved with that edge to HSE06's. The level (0/−1) lies so near the conduction-band bottom that the charge −1 may not be stable. By this method, the last electron at a charge of −1 is bound hardly more deeply, if at all, than one that traps itself in the perfect crystal, which gains perhaps 1.59 eV with its self-interaction avoided. So it may belong or pass to the host, and that charge may not be stable. By this method, the last hole at a charge of +1 is bound hardly more deeply, if at all, than one that traps itself in the perfect crystal, which gains 0.93 eV with its self-interaction avoided. So it may belong or pass to the host, and that charge may not be stable. Only the nearest neighbours are listed, so longer bonds may be left out. HSE06 often makes so wide a gap too narrow, by a few tenths of an eV or, in the widest, by over 2 eV, so levels may lie further from one edge or both than is given, and one just inside the true gap may be missed. The edges' error also passes into the formation energies of charged states, and of those with a shallow or localised carrier.", "At one or more charges, the potentials at the distant atoms, on which the correction for the supercell's size is aligned, disagree among themselves. So that correction is unusually uncertain there, and the values that it's likeliest to spoil aren't given.", "With two or more holes, this defect may have a lower structure than the search found, since the atoms around it can then bond or move in more ways than were tried. So the values that this is likeliest to change aren't given, and the others are for the structures that were found.", "The remaining notes are on the crystal's structure and ground state.", "Learned potentials relaxed some other structures of this formula and put them higher, and DFT didn't calculate them, so one may still be lower."]}, "run_times": {"this_property": ["Our DFT code, r²SCAN single point, 8 runs: from 3 s (3 atoms, 200 k-points) to 38 s (48 atoms, 1 k-point, spin-polarised, charged cell) on 4 vCPUs (Intel Xeon), summing to 2.9 min.", "Our DFT code, HSE06 single point with band energies (3 atoms, 6×6×6 k-mesh, bands at 1 k-point): 5 s on 16 vCPUs (AMD EPYC).", "Our DFT code, r²SCAN single point with band energies (3 atoms, 432 k-points, bands at 4 k-points): 2 s on 4 vCPUs (AMD EPYC).", "Our DFT code, r²SCAN DFPT Γ-point phonons, permittivity and Born charges with their ground state (3 atoms, 7×7×7 k-mesh, 7×7×7 k-mesh for the density and further k-points of its own for the field's response): 7 s on 4 vCPUs (AMD EPYC).", "pydefect, finite-size charge corrections, 24 runs: 2 to 3 s each on 4 vCPUs, summing to 51 s.", "Its runs, timed or not, include those on the perfect crystal, and any on an element, but not those behind its hull of competing phases."]}}